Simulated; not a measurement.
{"formula": "NaLiNiH4", "space_group": "I4mm", "property": "magnetic ground state among collinear orders", "method": {"name": "r²SCAN", "program": "dft", "known_error": "On metals of V to Ni other than oxides and halides in our tests, it told rightly whether a magnet has a net moment or is an antiferromagnet in 82 of 96, made strong magnets' net moments 14% too large on average, and gave moments to 13 of 22 that have no magnetic order. Its competing phases and elements may have used any of our builds. Put on one zero, their energies agreed within 0.13 meV per atom in nine of ten, but about one magnetic run in fifty ended in another state."}, "notes": ["The moments are spins alone, and a site's is that within a sphere whose radius is about 0.4 of its atom's shortest bond.", "Plain r²SCAN's moments in the antiferromagnetic metals that we tested were about right where the measured ones are large, but 1 to 2 μB too high where those are about 2 μB or less. Plain r²SCAN also gives moments, small or large, to many metals that have no magnetic order."], "caution": "Some of these results are doubtful; see the notes after them.", "structure": {"cell": {"a": 3.352, "c": 11.01}, "sites": [["Na", "2a", 0, 0, 0], ["Li", "2a", 0, 0, 0.2664], ["Ni", "2a", 0, 0, 0.6564], ["H", "2a", 0, 0, 0.5076], ["H", "2a", 0, 0, 0.8002], ["H", "4b", 0, 0.5, 0.1574]], "relaxed_in": "r²SCAN", "starting_structure": "a calculated one from the Alexandria database"}, "values": {"magnetic_order": "antiferromagnetic", "kind_of_order_is_decided_in_this_method": true, "net_moment_μB_per_formula_unit": 0.0, "site_moments_μB": {"Ni": [0.68, -0.68]}, "list_of_orders": [{"order": "the ground state's order (spins opposed in all of the Ni–Ni pairs at 3.34 Å)", "energy_meV_per_magnetic_atom": -42}, {"order": "no moments", "energy_meV_per_magnetic_atom": 0}]}, "ground_state": {"method": "r²SCAN", "program": "dft", "energy_above_hull_meV_per_atom": 10}, "notes_on_the_results": {"notes": ["By their coarse meshes of k-points, the list's energies can be several meV off.", "Spins are opposed in all of the Ni–Ni pairs at 3.35 Å and in none at 4.74 Å. The spins form alternating (110) layers, 2.4 Å apart.", "This is the lowest state found from five collinear starts. The list's distances and energies, per Ni, are from rougher runs with fewer k-points, on the structure relaxed from parallel spins. With the two compared states relaxed and with the full k-points, this state lies 42 meV per Ni below the state without moments."]}}